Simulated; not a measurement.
{"formula": "BaMg4Pd", "space_group": "Pmma", "property": "optical response and colour of a metal", "method": {"name": "r²SCAN", "program": "dft", "known_error": "In our tests on 21 metals, its reflectance near 633 nm missed the measured one by 4 percentage points in the median, but by 19 to 28 in copper, TiN and AuAl₂, and in an earlier test by 38 in VN."}, "notes": ["The spectrum is that of independent particles, without local fields or spin–orbit coupling. The free electrons' damping isn't calculated, but taken as 0.1 eV. The transitions between bands are smeared by 0.1 eV, and their lifetimes, which would smooth peaks and dips, are left out.", "A reflectance is a flat surface's at normal incidence, and the colour is that of its mirror reflection in daylight. They and ε are means over polarisations. The film is free-standing and has that mean ε, and the sunlight is AM1.5G. The sphere is far smaller than the wavelength, and a value for a range is a mean over photon energy.", "The lowest plasmon is taken as the first energy at which ε₁ rises through zero with an ε₂ under 2, or under 5 if that zero is sharp. The strongest peak of energy loss can lie far higher. Over 8 eV ε₁ often grazes zero, so the plasmon can be many eV wide, and another zero could have counted. Its energy hasn't been tested against measurement."], "values": {"unscreened_plasma_energy_of_free_electrons_eV": 4.08, "least_unscreened_plasma_energy_over_polarisations_eV": 2.95, "polarisation_of_plasmon_and_onset": "along a", "lowest_plasmon_eV": 8.96, "interband_onset_eV": null, "reflectance_percent": {"450 nm": 63, "550 nm": 64, "633 nm": 65, "650 nm": 65}, "permittivity_at_633_nm": {"ε1": -9.0, "ε2": 12}, "interband_ε2": {"0.5 eV": 83, "0.75 eV": 59, "1 eV": 36, "1.25 eV": 21, "1.5 eV": 14, "2 eV": 12, "3 eV": 5.5, "5 eV": 2.3}, "plasmonic_quality_−ε1/ε2_at_633_nm": 0.76, "colour_CIELAB": {"L*": 84, "a*": -1, "b*": 1, "C*": 1}, "sunlight_absorbed_by_an_opaque_piece_percent": 30, "daylight_through_a_10_nm_film_percent": 34, "width_of_hyperbolic_range_eV": 0.0, "absorption_of_a_small_sphere_in_water_um2_per_um3": {"400 to 700 nm": 27, "700 to 1350 nm": 5.1}, "mean_interband_ε2_from_800_to_2500_nm": 39}, "structure": {"cell": {"a": 8.935, "b": 4.39, "c": 8.117}, "sites": [["Ba", "2e", 0.25, 0, 0.4144], ["Mg", "2a", 0, 0, 0], ["Mg", "2f", 0.25, 0.5, 0.0413], ["Mg", "4j", 0.0694, 0.5, 0.7308], ["Pd", "2e", 0.25, 0, 0.8203]], "relaxed_in": "r²SCAN", "starting_structure": "a calculated one from the Open Quantum Materials Database"}, "ground_state": {"method": "r²SCAN", "program": "dft", "energy_above_hull_meV_per_atom": 4, "magnetic_order": "none"}, "notes_on_the_results": {"notes": ["The free electrons' plasma energy is 4.08 eV (4.6 along a, 4.5 along b and 3.0 along c). The plasmon is given for light polarised along a, where the crystal conducts best. With the transitions between bands, the lowest plasmon lies at 8.96 eV, where that polarisation's ε₁ rises through zero and ε₂, with the free electrons' part, is 0.64.", "For light polarised along a, the ε₂ of the transitions between bands is already over 1 at 0.3 eV, the lowest energy that is looked at, so no onset is given. A clear window, in which it stays under 1 just above the plasmon, is looked for only where the plasmon lies under 5 eV.", "At 633 nm, by axis, ε is −6.1 + 13i along a, −11 + 11i along b and −9.8 + 12i along c. Depending on the polarisation, it reflects 58% along a, 70% along b and 66% along c, a contrast of 11 points by the unrounded values.", "Between 0.5 and 5 eV, a small sphere of it in water absorbs with its most prominent peak at 4.68 eV, where its cross-section for each volume is 188 μm² per μm³ and ε is −2.9 + 2.1i for the polarisation that absorbs most. The sphere's plasmon needs ε₁ near −3.5 and a small ε₂."]}, "run_times": {"this_property": ["r²SCAN single point with independent-particle optics (12 atoms, 192 k-points, 96-point k-mesh for the optics, 180 bands, k·p interpolation between the k-points): 2.6 min on 4 vCPUs (AMD EPYC)."]}}